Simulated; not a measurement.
{"formula": "FeInVF6", "space_group": "C2", "property": "magnetic ground state among collinear orders", "method": {"name": "r²SCAN+U (U = 2.5 eV on Fe and 1 eV on V)", "program": "our DFT code", "known_error": "On oxides and halides with a U in our tests, it told rightly whether a magnet has a net moment or is an antiferromagnet in 158 of 184, missed measured ordered moments by 0.3 μB on average, and gave an order to 10 of 11 that really have none. Its competing phases and elements may have used one too. Put on one zero, their energies agreed within 0.13 meV per atom in nine of ten, but about one magnetic run in fifty ended in another state."}, "notes": ["The moments are spins alone, and a site's is that within a sphere whose radius is about 0.4 of its atom's shortest bond.", "A label such as F2 counts that element's sites, in the structure's order.", "In our tests on five chlorides and bromides, the gap in r²SCAN with a U was up to 1.5 eV too narrow. We have tested no fluoride, whose gap may be several eV too narrow."], "caution": "Some of these results are doubtful; see the notes after them.", "structure": {"cell": {"a": 5.362, "b": 9.539, "c": 5.838, "beta": 90.71}, "sites": [["Fe", "2a", 0, 0, 0], ["In", "2b", 0, 0.3372, 0.5], ["V", "2a", 0, 0.6722, 0], ["F", "4c", 0.1288, 0.825, 0.8159], ["F", "4c", 0.1807, 0.5278, 0.8192], ["F", "4c", 0.2087, 0.1491, 0.8087]], "relaxed_in": "r²SCAN+U (U = 2.5 eV on Fe and 1 eV on V)", "starting_structure": "a calculated one from the Alexandria database"}, "values": {"magnetic_order": "antiferromagnetic", "kind_of_order_is_decided_in_this_method": true, "net_moment_μB_per_formula_unit": 0.0, "site_moments_μB": {"Fe": [3.46, -3.46], "V": [1.54, -1.54], "F2": [0.05, -0.05]}, "list_of_orders": [{"order": "the ground state's order (spins opposed in all of the Fe–V pairs at 3.13 Å, none at 3.14 Å and all of the Fe–Fe pairs at 5.84 Å)", "energy_meV_per_magnetic_atom": -0.9}, {"order": "spins opposed in all of the Fe–V pairs at 3.13 Å, none at 3.14 Å and none of the Fe–Fe pairs at 5.84 Å", "energy_meV_per_magnetic_atom": -0.9}, {"order": "parallel spins", "energy_meV_per_magnetic_atom": 0}, {"order": "Fe opposed to V (spins opposed in all of the Fe–V pairs at 3.13 Å, all at 3.14 Å and none of the Fe–Fe pairs at 5.84 Å)", "energy_meV_per_magnetic_atom": 2.1}]}, "ground_state": {"method": "r²SCAN+U", "program": "our DFT code", "energy_above_hull_meV_per_atom": 59}, "repeats": [{"of": "relaxation and ground state", "report": ["VASP relaxed FeInVF₆ again in r²SCAN+U, from our DFT code's structure and magnetic order, with VASP's own PAW files. Our DFT code's values are in brackets.", "It has space group C2, with a = 5.358 Å (5.362 Å), b = 9.527 Å (9.539 Å), c = 5.847 Å (5.838 Å), β = 90.72° (90.71°), and no atom shifted by more than 0.010 Å within the cell.", "Formation energy: −2.600 eV per atom (−2.628).", "Volume: 16.58 Å³ per atom (16.59).", "Gap: 0.99 eV (1.45).", "Largest site moment: 3.48 μB (3.46).", "VASP's U acts within its atomic spheres, on other orbitals than our DFT code's, so the codes differ more than they would without a U. They differ most for high-spin Fe²⁺, which this crystal has: in our tests VASP's gap was then 0.4 to 0.5 eV smaller, and its formation energy about 0.2 eV per Fe higher. VASP's fitted energies for Fe, V and F were matched to our DFT code's results, so the formation energies agree partly by construction.", "In the repeat of the ground state's state, each element's largest moment in μB is Fe 3.48 (3.46) and V 1.54 (1.54).", "The repeat ended in the magnetic order that it was started in.", "VASP can't search for the lowest filling of the d orbitals, so it was started from the one that our DFT code found, and kept that. Started from free atoms instead, it finds the same filling."], "run_times": {"this_calculation": ["The learned potential PET-OMat, finite-difference Hessian to precondition DFT's relaxation (18 atoms): 8 s on 4 vCPUs (AMD EPYC).", "VASP, r²SCAN+U relaxation (18 atoms, 144 k-points, spin-polarised, 3 steps): 35 min on 32 vCPUs (Intel Xeon).", "VASP, r²SCAN+U single point (18 atoms, 144 k-points, spin-polarised): 40 min on 16 vCPUs (Intel Xeon).", "VASP, r²SCAN+U single point with band energies (18 atoms, 144 k-points, bands at 121 k-points, spin-polarised): 52 min on 32 vCPUs (AMD EPYC).", "Together these used 57 vCPU-hours."]}}], "notes_on_the_results": {"notes": ["By their coarse meshes of k-points, the list's energies can be several meV off.", "Spins are opposed in all of the Fe–V pairs at 3.13 Å and in none at 3.14 Å.", "This is the lowest state found from 14 collinear starts. The list's distances and energies, per Fe or V atom, are from rougher runs with fewer k-points, on the structure relaxed from parallel spins. With the two compared states relaxed and with the full k-points, this state lies 0.9 meV per Fe or V atom below parallel spins. The list leaves out further states, from +0.1 up.", "The electrons with a U may settle in several states, and this is the lowest that a search found in this cell."]}}